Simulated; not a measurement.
{"formula": "KBH4", "space_group": "P4_2/nmc", "property": "point defect", "of": {"defect": "Al on B's site"}, "method": {"name": "r²SCAN supercell at one k-point, searched from several starting structures in PBEsol, corrected for its size, and set against HSE06's band edges", "program": "VASP 6.6.1, with our DFT code for the band edges and the permittivity, and pydefect 0.10.1 for the correction"}, "notes": ["Charges from +4 to −2 were calculated, in a supercell of 96 atoms whose images lie 11.4 Å apart. There, at one mean-value k-point, away from Γ, VASP relaxed 25 defect structures with PBEsol, and then, with r²SCAN, the best at each charge that the defect held. A relaxation stops, often at its first step in the second functional, once it is predicted to gain under 4 meV more in the first or 8 meV in the second, and that gain is counted. One that runs out of steps may have up to 50 meV left. The size correction (after Kumagai and Oba) uses a static permittivity of 4.2 to 4.6 by axis.", "The remaining notes are on the crystal's structure and ground state.", "The gap in r²SCAN is typically 20 to 30% too narrow, by our tests."], "caution": "Some of these results are doubtful; see the notes after them.", "values": {"stable_charges": null, "transition_levels": null, "formation_energy_with_fermi_level_at_valence_band_top_eV": null, "formation_energy_with_fermi_level_in_mid_gap_eV": null}, "structure": {"origin_choice": 2, "cell": {"a": 4.676, "c": 6.555}, "sites": [["K", "2a", 0.75, 0.25, 0.75], ["B", "2b", 0.75, 0.25, 0.25], ["H", "8g", 0.25, 0.5362, 0.6423]], "relaxed_in": "r²SCAN", "starting_structure": "a measured one, of the deuterated compound, from the Crystallography Open Database"}, "ground_state": {"method": "r²SCAN", "program": "our DFT code", "energy_above_hull_meV_per_atom": 0, "magnetic_order": "none"}, "notes_on_the_results": {"notes": ["The band edges are HSE06's, by our DFT code, 7.4 eV apart. Aligned by the mean electrostatic potential, HSE06's valence-band top lies 0.56 eV below r²SCAN's, and its conduction-band bottom 0.30 eV above r²SCAN's, whose gap is 6.54 eV with the supercell's settings. Unless it is said below, a deep level stays put while those edges move, so its depth changes by that edge's shift.", "The defect's levels aren't settled, since at a charge of +4 the whole cell rearranged. Started from the same rearrangement, the perfect supercell gains nothing that matters in PBEsol, so the rearrangement is the defect's own, and reaches too far for this cell.", "The study goes on without counting those runs of the defect, so none of the numbers below is settled. That leaves no calculated state at a charge of +4, though one there may be stable. It may lie far lower, so any formation energy below may be far too high, and any charge beyond those that were calculated is a guess. As the Fermi level rises through the gap, the defect's charge goes from +2 to 0, then −1. (+2/0) lies 2.65 eV above the valence-band top and 4.75 eV below the conduction-band bottom. It takes more than one electron at once (negative U), and there the charge +1 lies 0.71 eV higher with its hole self-trapped (and its self-interaction taken out). (0/−1) lies 7.10 eV above the valence-band top and 0.30 eV below the conduction-band bottom.", "At a charge of 0, it has 4 H at 1.62 Å, where B had 4 H at 1.22 Å. At a charge of −1, with one unpaired electron and 44% of the atoms' spin on one Al and one K, it has 4 H at 1.65 to 1.73 Å, where B had 4 H at 1.22 Å, and one H atom has moved 1.5 Å off its site. At a charge of +2, it has 4 H at 1.56 to 1.85 Å, where B had 4 H at 1.22 Å (of which 2 H are now 3.01 to 3.05 Å away), and lies 2.6 Å off the site, and 2 H atoms have moved 1.8 to 2.1 Å off their sites, and two H have formed a bond of 0.75 Å.", "Formation energy, not settled: 1.21 eV with the Fermi level in mid-gap (−4.09 eV at the valence-band top and 0.92 eV at the conduction-band bottom), with chemical potentials, counted from the elements at 0 K, of −0.04 eV for Al and −0.31 eV for B, in equilibrium with elemental K, solid K₂Al₃ (structure by analogy) and solid KB₃H from our own calculations. By these energies the crystal can't form from H₂ at 1000 K and 1 bar (−0.71 eV for H), so the growth that needs the least of that gas is taken, whether or not it is the best. Where the energy is below zero, the defect would form until it had moved the Fermi level.", "At a charge of −1 the defect can capture a hole from the valence-band top, which frees 7.10 eV. Its luminescence isn't settled, since its levels aren't, so these numbers are only for information. The atoms then rearrange, by 2.8 amu^½ Å in mass-weighted distance, and give 2.03 eV to phonons, so the emission peaks at 5.07 eV. Of that relaxation, 0.39 eV is the correction for the cell's size, mostly for the ions' polarisation beyond it. The motion and its forces are only those within the cell. An atom moves by 1.5 Å or more, so that distance is too long if a like site lies nearer. By the forces that set off that motion, the phonons' mean energy is 85 meV, and so the Huang–Rhys factor is 24. That makes the band 0.98 eV wide at half its height in the cold, and 1.02 eV at 300 K. The two states' parabolas cross 3.2 eV up, which is the classical barrier to capture without light. Any error in HSE06's gap passes into these energies.", "At a charge of +4 at least one starting structure didn't settle, or rearranged the whole cell, and is left out.", "These further numbers aren't settled. A state at a charge of +4 isn't counted, since the whole cell rearranged. If it is counted, then by r²SCAN's own states, at +4, +3, +2, +1, 0, −1 and −2, without the trapped one, (+4/+2) lies 0.41 eV above the valence-band top.", "At a charge of +2 it has moved so far that it is really an interstitial beside a vacancy. An electron that might trap itself beside it wasn't sought. This Al has no valence electron left to give once the defect's charge is 0, so at +2 the further holes are on the host's atoms. Only the nearest neighbours are listed, so longer bonds may be left out."], "on_the_method": {"known_error": "This sort of defect wasn't checked systematically, but donors' levels deeper than 0.1 eV were 0.4 eV from measured ones on average, and anion vacancies' 0.6 eV; formation energies were 0.5 eV off for Schottky and Frenkel pairs, nearly all in halides, and a like calculation of neutral oxygen vacancies was 0.8 eV off."}}, "run_times": {"this_property": ["Our DFT code, r²SCAN single point (12 atoms, 64 k-points): 6 s on 4 vCPUs (AMD EPYC).", "Our DFT code, HSE06 single point with band energies (12 atoms, 32 k-points, bands at 2 k-points): 12 s on 16 vCPUs (AMD EPYC).", "Our DFT code, r²SCAN single point with band energies (12 atoms, 180 k-points, bands at 4 k-points): 8 s on 4 vCPUs (AMD EPYC).", "Our DFT code, r²SCAN DFPT Γ-point phonons, permittivity and Born charges with their ground state (12 atoms, 64 k-points, further k-points of its own for the field's response): 12 s on 16 vCPUs (AMD EPYC).", "pydefect, finite-size charge corrections, 33 runs: 2 to 3 s each on 4 vCPUs, summing to 83 s.", "Its runs, timed or not, include those on the perfect crystal, and any on an element, but not those behind its hull of competing phases."]}}